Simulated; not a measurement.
{"formula": "Sr2LaInO", "space_group": "P4/mmm", "property": "optical response and colour of a metal", "method": {"name": "r²SCAN+rVV10", "program": "dft", "known_error": "In our tests on 21 metals, its reflectance near 633 nm missed the measured one by 4 percentage points in the median, but by 19 to 28 in copper, TiN and AuAl₂, and in an earlier test by 38 in VN."}, "notes": ["The spectrum is that of independent particles, without local fields or spin–orbit coupling. The free electrons' damping isn't calculated, but taken as 0.1 eV. The transitions between bands are smeared by 0.1 eV, and their lifetimes, which would smooth peaks and dips, are left out.", "A reflectance is a flat surface's at normal incidence, and the colour is that of its mirror reflection in daylight. They and ε are means over polarisations. The film is free-standing and has that mean ε, and the sunlight is AM1.5G. The sphere is far smaller than the wavelength, and a value for a range is a mean over photon energy. The dip is the lowest clear local minimum from 390 to 750 nm, and its place is only rough.", "r²SCAN+rVV10 misplaces the f levels of La, so the transitions from or to them are unreliable."], "caution": "Some of these results are doubtful; see the notes after them.", "values": {"unscreened_plasma_energy_of_free_electrons_eV": null, "polarisation_of_plasmon_and_onset": "none, as they are those of the mean ε", "lowest_plasmon_eV": null, "interband_onset_eV": null, "reflectance_percent": {"450 nm": 44, "550 nm": 46, "633 nm": 49, "650 nm": 49}, "permittivity_at_633_nm": {"ε1": 0.24, "ε2": 16}, "dip_in_reflectance": {"wavelength_nm": 410, "reflectance_percent": 36}, "interband_ε2": {"0.5 eV": 23, "0.75 eV": 17, "1 eV": 17, "1.25 eV": 18, "1.5 eV": 21, "2 eV": 15, "3 eV": 7.2, "5 eV": 5.0}, "colour_CIELAB": {"L*": 74, "a*": 1, "b*": 4, "C*": 4}, "sunlight_absorbed_by_an_opaque_piece_percent": 54, "daylight_through_a_10_nm_film_percent": 35, "width_of_hyperbolic_range_eV": 0.0, "absorption_of_a_small_sphere_in_water_um2_per_um3": {"400 to 700 nm": 24, "700 to 1350 nm": 5.5}, "mean_interband_ε2_from_800_to_2500_nm": 18}, "structure": {"cell": {"a": 5.118, "c": 5.146}, "sites": [["Sr", "2e", 0, 0.5, 0.5], ["La", "1a", 0, 0, 0], ["In", "1c", 0.5, 0.5, 0], ["O", "1b", 0, 0, 0.5]], "relaxed_in": "r²SCAN+rVV10", "starting_structure": "a calculated one from the Alexandria database"}, "ground_state": {"method": "r²SCAN+rVV10", "program": "dft", "energy_above_hull_meV_per_atom": 3, "magnetic_order": "none"}, "notes_on_the_results": {"notes": ["In this method it is a semimetal, whose few free carriers depend on how the Fermi level is smeared. Their plasma energy comes out about 0.8 eV (0.9 across c and 0.6 along c), which is too rough to count as a value, and the plasmon gets none either.", "Up to 8 eV, the mean ε₂ of the transitions between bands has local peaks of 21 at 1.5 eV and 6.1 at 4.7 eV. It is already over 1 at 0.3 eV, the lowest energy that is looked at, so no onset is given.", "At 633 nm, by axis, ε is −1.2 + 18i across c and 3.1 + 12i along c. Depending on the polarisation, it reflects 53% across c and 41% along c, a contrast of 11 points by the unrounded values.", "Between 0.5 and 5 eV, a small sphere of it in water absorbs with its most prominent peak at 3.64 eV, where its cross-section for each volume is 60 μm² per μm³ and ε is −1.8 + 4.6i for the polarisation that absorbs most. By 5 eV that cross-section has risen further, to 89. The sphere's plasmon needs ε₁ near −3.5 and a small ε₂.", "From 4.15 eV to 5.34 eV, ε₁ is negative for one polarisation and positive for another, and that is the widest of several such stretches. But to count as hyperbolic it has to be larger in size than ε₂ in both, and no such range is 0.05 eV wide. Within that stretch it comes nearest at 5.00 eV, where ε is −1.8 + 4.1i across c and 2.4 + 6.7i along c.", "The remaining notes are on the crystal's structure and ground state.", "The ground state's bands, in r²SCAN+rVV10, touch or overlap only slightly, and that functional can close a real gap."]}, "run_times": {"this_property": ["r²SCAN+rVV10 single point with independent-particle optics (5 atoms, 432 k-points, 86 bands, k·p interpolation between the k-points): 41 s on 4 vCPUs (AMD EPYC)."]}}